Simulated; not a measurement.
{"formula": "CaCoIrGe2", "space_group": "I-4m2", "property": "Bader charges", "method": {"name": "r²SCAN, with Bader's analysis of the density", "program": "our DFT code", "known_error": "In our tests on over 100 crystals, our DFT code's and VASP's mean charges of an element differed by 0.01 e in the median, and by about 0.3 e at most, in perchlorates, where our DFT code's match a calculation with all the electrons."}, "notes": ["A Bader charge is not an oxidation state: in a salt it's usually smaller, and in an alloy it also counts how the atoms share the space.", "Our own script averages the atoms' charges, and gives any maximum of the density on a bond between two like atoms of a non-metal or metalloid to those atoms.", "Electrons between the atoms, as in an electride, count as an atom's unless the density has a maximum there.", "The values leave out spin–orbit coupling.", "The remaining notes are on the crystal's structure and ground state.", "r²SCAN puts the magnetic metals Cr, Fe and Co too low in energy beside many of their compounds, so one that has been made can seem unstable, most of all where that element is among its competing phases."], "caution": "The crystal's structure or ground state is in some doubt; see the notes after the results.", "structure": {"cell": {"a": 4.051, "c": 10.396}, "sites": [["Ca", "2a", 0, 0, 0], ["Co", "2c", 0, 0.5, 0.25], ["Ir", "2d", 0, 0.5, 0.75], ["Ge", "4e", 0, 0, 0.373]], "relaxed_in": "r²SCAN", "starting_structure": "a calculated one from the Open Quantum Materials Database"}, "values": {"mean_charges_e": {"Ca": 1.42, "Co": -0.06, "Ir": -1.07, "Ge": -0.14}, "mean_basin_volumes_Å3": {"Ca": 13.1, "Co": 13.8, "Ir": 22.3, "Ge": 18.0}}, "ground_state": {"method": "r²SCAN", "program": "our DFT code", "energy_above_hull_meV_per_atom": 7, "magnetic_order": "antiferromagnetic", "kind_of_order_is_decided_in_this_method": false}, "notes_on_the_results": {"notes": ["The remaining notes are on the crystal's structure and ground state.", "The magnetic order is undecided, since the lowest states are too close to rank with confidence. Only some starts reach its moments, and DFT often gives such a metal moments that the real one lacks, so this one's may not be real."]}, "run_times": {"this_property": ["Our DFT code, r²SCAN single point with Bader charges (10 atoms, 576 k-points, spin-polarised): 61 s on 16 vCPUs (AMD EPYC)."]}}